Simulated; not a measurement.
{"formula": "AuSbSe", "space_group": "Pca2_1", "property": "Mössbauer parameters", "of": {"nucleus": "121Sb"}, "method": {"name": "r²SCAN+rVV10", "program": "dft", "known_error": "In our tests its isomer shifts missed 16 measured ones by 0.5 mm/s on average, and its quadrupole couplings missed 83 measured ones of various elements, three of them Sb's, by 10% in the median."}, "notes": ["The parameters are for atoms at rest. Velocities are for the γ ray of 37.13 keV. The coupling is eQVzz, for the ground level's tabulated quadrupole moment Q of −543 mb (Stone, IAEA, INDC(NDS)-0833, 2021).", "The isomer shift is against InSb, from the density at the nucleus by a straight line that is fitted to the measured shifts of 16 sites. In our tests that line put InSb itself at +0.47 mm/s, and not at zero. How well it ranks similar crystals hasn't been tested.", "Spin–orbit coupling is left out, which can move the gradients at and beside Au and Sb. In our tests it moved some heavy elements' by next to nothing, and Bi's in Bi₂Se₃ by over half.", "The remaining notes are on the crystal's structure and ground state.", "Without spin–orbit coupling, a narrow gap in r²SCAN+rVV10 of a compound of Sb, Te, Hg or Tl can be too wide as well as too narrow."], "caution": "The crystal's structure or ground state is in some doubt; see the notes after the results.", "values": {"sites": {"Sb": {"isomer_shift_mm_per_s": -2.7, "quadrupole_coupling_mm_per_s": -11.14, "Vzz_1e21_V_per_m2": 25.4, "asymmetry": 0.49, "Vzz_axis": "at 14° to its shortest bond (to Se)"}}}, "structure": {"cell": {"a": 8.351, "b": 6.231, "c": 6.003}, "sites": [["Au", "4a", 0.0037, 0.2469, 0], ["Sb", "4a", 0.1064, 0.3674, 0.4002], ["Se", "4a", 0.1006, 0.8681, 0.1133]], "relaxed_in": "r²SCAN+rVV10", "starting_structure": "a calculated one from the Alexandria database"}, "ground_state": {"method": "r²SCAN+rVV10", "program": "dft", "energy_above_hull_meV_per_atom": 31, "magnetic_order": "none"}, "notes_on_the_results": {"notes": ["By Löwdin's projections, Sb's valence shell holds 1.84 s and 3.09 p electrons, of which the p orbital along the axis of Vzz holds 0.79 electrons, and the two across it 1.15 each on average. These counts move charge from anions to cations, so they compare only between sites with like neighbours, and to about 0.03 electron. In our tests such counts followed large changes of a gradient, but not always those of about 10%. In a few test crystals an s electron was worth about −19 mm/s of shift, and a p electron +1.", "The remaining notes are on the crystal's structure and ground state.", "Another structure of this formula, one built by analogy with a form of AuSbTe, in space group C2/c, lies 30 meV per atom below the crystal."]}, "run_times": {"this_property": ["r²SCAN+rVV10 single point with electric field gradients (12 atoms, 108 k-points): 38 s on 4 vCPUs (AMD EPYC).", "r²SCAN+rVV10 single point (12 atoms, 108 k-points): 55 s on 4 vCPUs (AMD EPYC).", "Together these used 6.2 vCPU-minutes."]}}